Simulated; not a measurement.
{"formula": "C44H32", "space_group": "P-1", "property": "orbital make-up of the electronic states", "method": {"name": "r²SCAN+rVV10, with Löwdin's projections of the states", "program": "our DFT code", "known_error": "In our tests on 61 crystals, our DFT code and VASP agreed within 0.05 eV on a centre and 1 point on a share nine times in ten, but another choice of orbitals often changes a share by 10 to 60% of itself, and typically moves a centre by 0.1 eV, or by 0.3 for an early metal's d and 0.7 for a metal's p."}, "notes": ["Our DFT code projects the states on free atoms' orbitals, made orthogonal by Löwdin's method, and our own script averages over energy, so counts and shares are approximate.", "A shell's centre is the mean energy of the middle 80% of its filled states, over all its element's atoms, and its marks are the means around their 10% and 90% points. Its count includes its share of the bonds, so a formally empty shell has one too.", "Energies are from the valence-band top, and states are counted down to −12 eV, or −17 for C 2p. A shell may have gaps between its marks, so its centre is a mean and needn't be a level. Weight in a distant band can pull a mark far out, and the centre too.", "The shares of the highest filled and the lowest empty state are means over any states that are degenerate with them. Those within 0.3 eV can differ, since a flatter band nearby can outweigh that state.", "The rest of the states lies in shells that aren't named, such as most elements' outer s, or in no orbital, as between the atoms."], "caution": "The crystal's structure or ground state is in some doubt; see the notes after the results.", "values": {"filled_shells": {"C 2p": {"electrons_per_atom": 3.1, "centre_eV": -6.07, "lower_mark_eV": -12.5, "upper_mark_eV": -2.1}, "H 1s": {"electrons_per_atom": 0.7, "centre_eV": -5.89, "lower_mark_eV": -9.9, "upper_mark_eV": -3.3}}, "shares_within_0.3_eV_of_the_valence_band_top_percent": {"C 2p": 98, "H 1s": 1, "the rest": 1}, "shares_within_0.3_eV_of_the_conduction_band_bottom_percent": {"C 2p": 97, "H 1s": 1, "the rest": 2}, "shares_of_the_highest_filled_state_percent": {"C 2p": 98, "H 1s": 1, "the rest": 1}, "shares_of_the_lowest_empty_state_percent": {"C 2p": 97, "H 1s": 1, "the rest": 2}}, "structure": {"cell": {"a": 8.794, "b": 10.13, "c": 10.087, "alpha": 113.97, "beta": 111.09, "gamma": 100.8}, "sites": [["C", "2i", 0.0186, 0.2888, 0.2267], ["C", "2i", 0.0523, 0.8336, 0.7835], ["C", "2i", 0.0908, 0.429, 0.2464], ["C", "2i", 0.1118, 0.1063, 0.894], ["C", "2i", 0.1254, 0.9734, 0.79], ["C", "2i", 0.149, 0.2434, 0.887], ["C", "2i", 0.1612, 0.5624, 0.2789], ["C", "2i", 0.1908, 0.9768, 0.6779], ["C", "2i", 0.1951, 0.2461, 0.7721], ["C", "2i", 0.2164, 0.1155, 0.6661], ["C", "2i", 0.2241, 0.8522, 0.5787], ["C", "2i", 0.2335, 0.7148, 0.3104], ["C", "2i", 0.2449, 0.8517, 0.4457], ["C", "2i", 0.258, 0.7313, 0.6234], ["C", "2i", 0.2641, 0.1215, 0.5507], ["C", "2i", 0.2722, 0.7287, 0.1935], ["C", "2i", 0.2735, 0.9919, 0.4371], ["C", "2i", 0.313, 0.9991, 0.3151], ["C", "2i", 0.3167, 0.8715, 0.1982], ["C", "2i", 0.3962, 0.8009, 0.805], ["C", "2i", 0.4106, 0.6733, 0.8464], ["C", "2i", 0.4723, 0.5604, 0.7454], ["H", "2i", 0.0618, 0.1004, 0.976], ["H", "2i", 0.1328, 0.3428, 0.9681], ["H", "2i", 0.1365, 0.6454, 0.5935], ["H", "2i", 0.2142, 0.3475, 0.7579], ["H", "2i", 0.2604, 0.6243, 0.0923], ["H", "2i", 0.2906, 0.2283, 0.5465], ["H", "2i", 0.3091, 0.665, 0.5477], ["H", "2i", 0.2813, 0.6088, 0.8258], ["H", "2i", 0.3378, 0.1089, 0.3163], ["H", "2i", 0.3469, 0.8772, 0.1051], ["H", "2i", 0.3661, 0.8853, 0.8899], ["H", "2i", 0.373, 0.4885, 0.6138], ["H", "2i", 0.406, 0.3752, 0.2453], ["H", "2i", 0.4744, 0.1336, 0.1732], ["H", "2i", 0.4992, 0.5189, 0.2103], ["H", "2i", 0.4966, 0.2714, 0.0214]], "relaxed_in": "r²SCAN+rVV10", "starting_structure": "a measured one from the Crystallography Open Database"}, "ground_state": {"method": "r²SCAN+rVV10", "program": "our DFT code", "energy_above_hull_meV_per_atom": 236, "magnetic_order": "none"}, "notes_on_the_results": {"notes": ["The remaining notes are on the crystal's structure and ground state.", "Its volume ends 6% smaller than in the measured structure from which it began. The calculation leaves out thermal and zero-point expansion.", "In our tests on crystals of molecules, so narrow a gap in r²SCAN+rVV10 was typically 25 to 40% narrower than HSE06's, which may itself be too narrow."]}, "run_times": {"this_property": ["Our DFT code, r²SCAN+rVV10 single point with density of states (76 atoms, 36 k-points, 392-point k-mesh for the density of states): 3.4 min on 16 vCPUs (AMD EPYC)."]}}